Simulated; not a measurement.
{"formula": "C9H12N8", "space_group": "P-1", "property": "effective masses", "method": {"name": "r²SCAN+rVV10 without spin–orbit coupling or phonons, as the bare bands' conductivity masses, averaged over each edge's carriers at 300 K", "program": "The DFT code and BoltzTraP2 26.3.1"}, "notes": ["A carrier's mass is the harmonic mean over directions.", "The distance to the next band is the least at one k-point, among the states within 0.1 eV of the edge.", "A density-of-states mass gives the effective density of states at 300 K, and can lie under the conductivity mass where a band isn't parabolic.", "Values are capped at 50 mₑ. A heavier mass is only rough, and the interpolation's noise can make it far too light.", "Coordinates of k are in the reciprocal axes of the conventional cell.", "The remaining notes are on the crystal's structure and ground state.", "In a crystal of molecules, the gap in r²SCAN+rVV10 was typically 35 to 45% narrower than by G₀W₀ in our tests."], "caution": "Some of these results are doubtful; see the notes after them.", "structure": {"cell": {"a": 6.766, "b": 7.244, "c": 11.964, "alpha": 85.8, "beta": 78.97, "gamma": 64.12}, "sites": [["C", "2i", 0.0282, 0.1199, 0.2456], ["C", "2i", 0.0773, 0.6528, 0.7539], ["C", "2i", 0.112, 1.0011, 0.3352], ["C", "2i", 0.1421, 0.8136, 0.1405], ["C", "2i", 0.2146, 0.7871, 0.3217], ["C", "2i", 0.2302, 0.5437, 0.0248], ["C", "2i", 0.2986, 0.1758, 0.6139], ["C", "2i", 0.31, 0.6539, 0.4164], ["C", "2i", 0.424, 0.9779, 0.7685], ["H", "2i", 0.0175, 0.8942, 0.9199], ["H", "2i", -0.0178, 0.5958, 0.8196], ["H", "2i", 0.0849, 0.5932, 0.6715], ["H", "2i", 0.1075, 0.0724, 0.4126], ["H", "2i", 0.2114, 0.5694, 0.4498], ["H", "2i", 0.2454, 0.592, 0.7736], ["H", "2i", 0.3115, 0.7442, 0.4848], ["H", "2i", 0.3519, 0.1243, 0.9182], ["H", "2i", 0.4002, 0.3342, 0.2439], ["H", "2i", 0.4234, 0.2071, 0.3722], ["H", "2i", 0.4801, 0.5413, 0.3854], ["H", "2i", 0.5053, 0.8558, 0.9224], ["N", "2i", 0.0466, 0.0221, 0.1494], ["N", "2i", 0.1407, 0.7404, 0.0411], ["N", "2i", 0.2292, 0.6946, 0.2258], ["N", "2i", 0.258, 0.2186, 0.5217], ["N", "2i", 0.3039, 0.3699, 0.0005], ["N", "2i", 0.3262, 0.1581, 0.7185], ["N", "2i", 0.4179, 0.984, 0.88], ["N", "2i", 0.4817, 0.2041, 0.2863]], "relaxed_in": "r²SCAN+rVV10", "starting_structure": "a measured one from the Crystallography Open Database"}, "values": {"electron_mass_mₑ": 5.7, "electron_masses_by_direction_mₑ": {"at 10° from the normal to the ac plane": 2.7, "at 10° from a": 6.7, "normal to the ab plane": "over 50"}, "electron_density_of_states_mass_mₑ": 5.6, "effective_density_of_conduction_states_at_300_K_per_cm3": 3.3e+20, "conduction_bottom_at": "Γ", "distance_to_the_next_conduction_band_eV": 0.05, "hole_mass_mₑ": 20, "hole_masses_by_direction_mₑ": {"at 7° from a": 10, "at 3° from [01−1]": 25, "at 29° from the normal to the ac plane": "over 50"}, "hole_density_of_states_mass_mₑ": 13, "effective_density_of_valence_states_at_300_K_per_cm3": 1.2e+21, "valence_top_at": "near k = (0.51, 0.28, 0.09)", "distance_to_the_next_valence_band_eV": 0.01}, "ground_state": {"method": "r²SCAN+rVV10", "program": "dft", "energy_above_hull_meV_per_atom": 140, "magnetic_order": "none"}, "notes_on_the_results": {"notes": ["Electrons, whose edge lies at Γ: 2.66 mₑ at 10° from the normal to the ac plane, 6.72 at 10° from a and 240 normal to the ab plane, with a harmonic mean of 5.67. Their density-of-states mass, with all bands and valleys, is 5.59 mₑ. At the edge's own wavevector, the next band lies 0.10 eV higher. Among the states within 0.1 eV of the edge, that vertical distance falls to about 0.05 eV.", "Holes, whose edge lies at a point near k = (0.51, 0.28, 0.09): 10.4 mₑ at 7° from a, 24.9 at 3° from [01−1] and 60 at 29° from the normal to the ac plane, with a harmonic mean of 19.7. Their density-of-states mass, with all bands and valleys, is 12.9 mₑ. At the edge's own wavevector, the next band lies 0.11 eV lower. Among the states within 0.1 eV of the edge, that vertical distance falls to about 0.01 eV.", "HSE06 puts the valence top at zone-boundary point k = (0.5, 0, 0), so the holes' masses may differ from these.", "The remaining notes are on the crystal's structure and ground state.", "Its volume ends 8% smaller than in the measured structure from which it began. The calculation leaves out thermal and zero-point expansion."], "on_the_method": {"known_error": "We have no test on crystals of molecules or on bands as narrow as its electrons' and holes', whose masses depend strongly on the functional, and whose real carriers often hop as small polarons."}}, "run_times": {"this_property": ["r²SCAN+rVV10 single point with band energies, 6 runs (58 atoms, 24 k-points): from 7 s (bands at 1 k-point) to 56 s (bands at 320 k-points) on 16 vCPUs (AMD EPYC), summing to 2.5 min.", "BoltzTraP2, band interpolation and Boltzmann transport (58 atoms, 6 bands, 363 irreducible k-points): 5 s on 4 vCPUs (AMD EPYC).", "Together these used 41 vCPU-minutes."]}}